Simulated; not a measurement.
{"formula": "Pd9Bi2Sb", "space_group": "P4/mmm", "property": "plasma frequency and Fermi velocity", "method": {"name": "r²SCAN", "program": "The DFT code and BoltzTraP2 26.3.1", "known_error": "In our tests on 28 metals, its plasma frequencies missed the measured ones by 13% in the median and were mostly too high, most of all in the magnets Fe and FeSn, at 1.7 and 2.6 times the measured."}, "notes": ["BoltzTraP2 interpolated the bands from 676 irreducible k-points. The sums over the Fermi surface are at 300 K, without spin–orbit coupling. The plasma frequency is Drude's, unscreened. All electrons are taken to have one mean free path λ, which isn't calculated. Correlations that make electrons heavier are left out."], "structure": {"cell": {"a": 4.081, "c": 12.211}, "sites": [["Pd", "1a", 0, 0, 0], ["Pd", "2e", 0, 0.5, 0.5], ["Pd", "2g", 0, 0, 0.3295], ["Pd", "4i", 0, 0.5, 0.1591], ["Bi", "2h", 0.5, 0.5, 0.3309], ["Sb", "1c", 0.5, 0.5, 0]], "relaxed_in": "r²SCAN", "starting_structure": "a calculated one from the Alexandria database"}, "values": {"plasma_frequency_eV": 4.01, "rms_fermi_velocity_1e5_m_per_s": 3.23, "resistivity_times_mean_free_path_1e-16_ohm_m2": 11.7, "lowest_plasma_frequency_eV": 3.75, "highest_plasma_frequency_eV": 4.14, "resistivity_times_mean_free_path_along_best_axis_1e-16_ohm_m2": 11.1, "resistivity_times_mean_free_path_along_worst_axis_1e-16_ohm_m2": 12.9}, "ground_state": {"method": "r²SCAN", "program": "dft", "energy_above_hull_meV_per_atom": 46, "magnetic_order": "none"}, "notes_on_the_results": {"notes": ["The plasma frequency is 4.14 eV in the ab plane and 3.75 along c, with a root mean square of 4.01. On their own k-mesh, these sums have 1.00 states per eV and atom at the Fermi level.", "The resistivity times λ is 11.1 × 10⁻¹⁶ Ω m² in the ab plane and 12.9 along c, with a harmonic mean of 11.7."]}, "run_times": {"this_property": ["r²SCAN single point with band energies (12 atoms, 256 k-points, bands at 50 k-points): 34 s on 4 vCPUs (Intel Xeon).", "r²SCAN single point with band energies, 6 runs (12 atoms, 256 k-points): from 14 s (bands at 112 k-points) to 65 s (bands at 320 k-points) on 16 vCPUs, summing to 3.2 min.", "BoltzTraP2, band interpolation and Boltzmann transport, 4 runs (12 atoms, 8 bands): from 6 s (270 irreducible k-points) to 9 s (676 irreducible k-points) on 4 vCPUs (AMD EPYC), summing to 29 s.", "Together these used 56 vCPU-minutes."]}}